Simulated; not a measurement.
{"material": "amorphous In₀.₅Ta₀.₅O₁.₇₁N₀.₁₉ on 4H-SiC", "family": "amorphous insulators on GaN and silicon carbide", "design": {"channel": "4H-SiC", "host": "In", "guest": "Ta", "share": 0.5, "nitrogen": 0.1}, "what": "one periodic stack of amorphous In₀.₅Ta₀.₅O₁.₇₁N₀.₁₉ and 4H-SiC(0001), with two interfaces", "formula": "In17Ta17C120H24N8O68Si120", "method": "Quenched from the melt with the learned potential PET-MAD, and partly relaxed in r²SCAN with the channel's inner planes held. The barriers use this stack's line-up, HSE06 edges for the channel, and dielectric-dependent PBE0 edges for the vibrating glass. The channel is two mirrored halves, whose backs are capped with hydrogen and face each other across a gap.", "check_against_measurements": {"summary": "Barriers for holes were compared with 18 photoemission values from three groups, mostly of simple oxides on GaN. A change of insulator within one group's values was 0.63 eV off, against 1.03 eV for predicting no change, but among the metal oxides alone it was hardly better than predicting no change. Barriers for electrons failed the same check (1.6 eV off, no better than no change), and oxynitrides, the interface's own dipole and the other properties are unchecked.", "properties": {"barrier for holes": {"bar": "missed, with an error in a change of 0.63 eV, where 0.5 was allowed and predicting no change gives 1.03", "least_change_taken_as_resolved": "0.65 eV"}}, "failed": {"barrier for electrons": "an error in a change of 1.63 eV, against a bar of 0.50 and 1.60 for predicting no change"}}, "caveats": ["By our own rule, a cell is partly crystallised if its cations' strongest Bragg peak is over half a perfect crystal's. Glassy ones have 0.15 to 0.4 of it, and some lie between.", "The hybrid's gaps of these glasses can miss those of real films by about 2 eV either way. Silica's is 9.9 eV against a measured 8.9 (Afanas'ev and Stesmans, 2000), and MgO's barriers on GaN are 2.3 eV for holes and 0.1 for electrons, against a measured 1.2 and 2.8 (Supardan and colleagues, 2019)."], "caution": "Some of these results are doubtful; see the notes after them.", "quench_ps": 14.1, "partly_crystallised": false, "strongest_bragg_peak_of_the_cations": 0.32, "barriers_ev": {"electrons": -0.592, "holes": 1.604}, "r2scan_gap_at_one_k_point_ev": 1.612, "largest_force_left_ev_angstrom": 0.111, "structure_from_learned_potential": {"lattice_angstrom": [[9.228, 5.328, 0.0], [-9.228, 5.328, 0.0], [0.0, 0.0, 44.402]], "sites_fractional": [["Si", 0.002, 0.5054, 0.6178], ["Si", 0.1685, 0.8395, 0.6177], ["Si", 0.0001, 0.0044, 0.619], ["Si", 0.1733, 0.3403, 0.6184], ["Si", 0.3339, 0.6668, 0.6188], ["Si", 0.3338, 0.1705, 0.6161], ["Si", 0.5059, 0.5026, 0.6179], ["Si", 0.6683, 0.8364, 0.6175], ["Si", 0.4978, 0.0029, 0.6175], ["Si", 0.6728, 0.3356, 0.6171], ["Si", 0.8364, 0.67, 0.617], ["Si", 0.836, 0.1666, 0.619], ["C", 0.1694, 0.6713, 0.6039], ["C", 0.3332, 0.0029, 0.6026], ["C", 0.1668, 0.1706, 0.6035], ["C", 0.3382, 0.5039, 0.6035], ["C", 0.4995, 0.8351, 0.6044], ["C", 0.5039, 0.3349, 0.6032], ["C", 0.6699, 0.6706, 0.6033], ["C", 0.8344, 0.0023, 0.6033], ["C", 0.6691, 0.1666, 0.6039], ["C", 0.8361, 0.5035, 0.6025], ["C", 0.002, 0.8381, 0.6036], ["C", 0.0022, 0.3364, 0.6047], ["Si", 0.1671, 0.6674, 0.561], ["Si", 0.333, 0.0002, 0.5604], ["Si", 0.1662, 0.1673, 0.5609], ["Si", 0.3341, 0.5007, 0.561], ["Si", 0.4996, 0.8334, 0.5612], ["Si", 0.5007, 0.3337, 0.5607], ["Si", 0.6672, 0.6674, 0.5608], ["Si", 0.8336, 0.0005, 0.5609], ["Si", 0.6672, 0.1664, 0.561], ["Si", 0.8338, 0.5006, 0.5605], ["Si", 0.0003, 0.8344, 0.5609], ["Si", 0.0001, 0.3336, 0.5614], ["C", 0.1667, 0.5, 0.5464], ["C", 0.3333, 0.8333, 0.5464], ["C", 0.1667, 1.0, 0.5464], ["C", 0.3333, 0.3333, 0.5464], ["C", 0.5, 0.6667, 0.5464], ["C", 0.5, 0.1667, 0.5464], ["C", 0.6667, 0.5, 0.5464], ["C", 0.8333, 0.8333, 0.5464], ["C", 0.6667, 1.0, 0.5464], ["C", 0.8333, 0.3333, 0.5464], ["C", 0.0, 0.6667, 0.5464], ["C", 0.0, 0.1667, 0.5464], ["Si", 0.1667, 0.5, 0.5038], ["Si", 0.3333, 0.8333, 0.5038], ["Si", 0.1667, 1.0, 0.5038], ["Si", 0.3333, 0.3333, 0.5038], ["Si", 0.5, 0.6667, 0.5038], ["Si", 0.5, 0.1667, 0.5038], ["Si", 0.6667, 0.5, 0.5038], ["Si", 0.8333, 0.8333, 0.5038], ["Si", 0.6667, 1.0, 0.5038], ["Si", 0.8333, 0.3333, 0.5038], ["Si", 0.0, 0.6667, 0.5038], ["Si", 0.0, 0.1667, 0.5038], ["C", 0.1667, 0.6667, 0.4896], ["C", 0.3333, 0.0, 0.4896], ["C", 0.1667, 0.1667, 0.4896], ["C", 0.3333, 0.5, 0.4896], ["C", 0.5, 0.8333, 0.4896], ["C", 0.5, 0.3333, 0.4896], ["C", 0.6667, 0.6667, 0.4896], ["C", 0.8333, 0.0, 0.4896], ["C", 0.6667, 0.1667, 0.4896], ["C", 0.8333, 0.5, 0.4896], ["C", 0.0, 0.8333, 0.4896], ["C", 0.0, 0.3333, 0.4896], ["Si", 0.1667, 0.6667, 0.4471], ["Si", 0.3333, 0.0, 0.4471], ["Si", 0.1667, 0.1667, 0.4471], ["Si", 0.3333, 0.5, 0.4471], ["Si", 0.5, 0.8333, 0.4471], ["Si", 0.5, 0.3333, 0.4471], ["Si", 0.6667, 0.6667, 0.4471], ["Si", 0.8333, 0.0, 0.4471], ["Si", 0.6667, 0.1667, 0.4471], ["Si", 0.8333, 0.5, 0.4471], ["Si", 0.0, 0.8333, 0.4471], ["Si", 0.0, 0.3333, 0.4471], ["C", 1.0, 0.5, 0.433], ["C", 0.1667, 0.8333, 0.433], ["C", 0.0, 0.0, 0.433], ["C", 0.1667, 0.3333, 0.433], ["C", 0.3333, 0.6667, 0.433], ["C", 0.3333, 0.1667, 0.433], ["C", 0.5, 0.5, 0.433], ["C", 0.6667, 0.8333, 0.433], ["C", 0.5, 1.0, 0.433], ["C", 0.6667, 0.3333, 0.433], ["C", 0.8333, 0.6667, 0.433], ["C", 0.8333, 0.1667, 0.433], ["Si", 1.0, 0.5, 0.3904], ["Si", 0.1667, 0.8333, 0.3904], ["Si", 0.0, 0.0, 0.3904], ["Si", 0.1667, 0.3333, 0.3904], ["Si", 0.3333, 0.6667, 0.3904], ["Si", 0.3333, 0.1667, 0.3904], ["Si", 0.5, 0.5, 0.3904], ["Si", 0.6667, 0.8333, 0.3904], ["Si", 0.5, 1.0, 0.3904], ["Si", 0.6667, 0.3333, 0.3904], ["Si", 0.8333, 0.6667, 0.3904], ["Si", 0.8333, 0.1667, 0.3904], ["C", 0.1667, 0.6667, 0.3762], ["C", 0.3333, 0.0, 0.3762], ["C", 0.1667, 0.1667, 0.3762], ["C", 0.3333, 0.5, 0.3762], ["C", 0.5, 0.8333, 0.3762], ["C", 0.5, 0.3333, 0.3762], ["C", 0.6667, 0.6667, 0.3762], ["C", 0.8333, 0.0, 0.3762], ["C", 0.6667, 0.1667, 0.3762], ["C", 0.8333, 0.5, 0.3762], ["C", 0.0, 0.8333, 0.3762], ["C", 0.0, 0.3333, 0.3762], ["H", 0.1667, 0.6667, 0.3521], ["H", 0.3333, 0.0, 0.3521], ["H", 0.1667, 0.1667, 0.3521], ["H", 0.3333, 0.5, 0.3521], ["H", 0.5, 0.8333, 0.3521], ["H", 0.5, 0.3333, 0.3521], ["H", 0.6667, 0.6667, 0.3521], ["H", 0.8333, 0.0, 0.3521], ["H", 0.6667, 0.1667, 0.3521], ["H", 0.8333, 0.5, 0.3521], ["H", 0.0, 0.8333, 0.3521], ["H", 0.0, 0.3333, 0.3521], ["Si", 0.9986, 0.4991, 0.9983], ["Si", 0.1652, 0.833, 0.0006], ["Si", 0.9991, 0.9999, 0.0007], ["Si", 0.1668, 0.3332, 0.997], ["Si", 0.3302, 0.6659, 0.0012], ["Si", 0.3305, 0.1665, 0.0014], ["Si", 0.5022, 0.5039, 0.9993], ["Si", 0.6703, 0.837, 0.0024], ["Si", 0.4956, 0.9998, 0.0007], ["Si", 0.6619, 0.329, 0.9983], ["Si", 0.8366, 0.6704, 0.9973], ["Si", 0.8312, 0.1648, 0.0017], ["C", 0.1639, 0.6646, 0.0143], ["C", 0.3315, 0.0002, 0.0152], ["C", 0.1644, 0.1683, 0.0136], ["C", 0.3326, 0.4987, 0.0133], ["C", 0.4991, 0.8333, 0.014], ["C", 0.4998, 0.3354, 0.0137], ["C", 0.6693, 0.6681, 0.0137], ["C", 0.8349, 0.0013, 0.0156], ["C", 0.6644, 0.1659, 0.0144], ["C", 0.8309, 0.4994, 0.0118], ["C", 0.9979, 0.8333, 0.0144], ["C", 0.0008, 0.3334, 0.0132], ["Si", 0.1657, 0.6659, 0.0567], ["Si", 0.3329, 0.0, 0.0571], ["Si", 0.1661, 0.1674, 0.0565], ["Si", 0.3328, 0.499, 0.0563], ["Si", 0.4996, 0.8333, 0.0569], ["Si", 0.5005, 0.3341, 0.0564], ["Si", 0.6676, 0.6666, 0.0565], ["Si", 0.834, 0.0003, 0.0575], ["Si", 0.6662, 0.167, 0.0568], ["Si", 0.8329, 0.5001, 0.0556], ["Si", 0.9991, 0.8329, 0.0566], ["Si", 0.0009, 0.3339, 0.0562], ["C", 0.1667, 0.5, 0.0708], ["C", 0.3333, 0.8333, 0.0708], ["C", 0.1667, 1.0, 0.0708], ["C", 0.3333, 0.3333, 0.0708], ["C", 0.5, 0.6667, 0.0708], ["C", 0.5, 0.1667, 0.0708], ["C", 0.6667, 0.5, 0.0708], ["C", 0.8333, 0.8333, 0.0708], ["C", 0.6667, 1.0, 0.0708], ["C", 0.8333, 0.3333, 0.0708], ["C", 0.0, 0.6667, 0.0708], ["C", 0.0, 0.1667, 0.0708], ["Si", 0.1667, 0.5, 0.1134], ["Si", 0.3333, 0.8333, 0.1134], ["Si", 0.1667, 1.0, 0.1134], ["Si", 0.3333, 0.3333, 0.1134], ["Si", 0.5, 0.6667, 0.1134], ["Si", 0.5, 0.1667, 0.1134], ["Si", 0.6667, 0.5, 0.1134], ["Si", 0.8333, 0.8333, 0.1134], ["Si", 0.6667, 1.0, 0.1134], ["Si", 0.8333, 0.3333, 0.1134], ["Si", 0.0, 0.6667, 0.1134], ["Si", 0.0, 0.1667, 0.1134], ["C", 0.1667, 0.6667, 0.1276], ["C", 0.3333, 0.0, 0.1276], ["C", 0.1667, 0.1667, 0.1276], ["C", 0.3333, 0.5, 0.1276], ["C", 0.5, 0.8333, 0.1276], ["C", 0.5, 0.3333, 0.1276], ["C", 0.6667, 0.6667, 0.1276], ["C", 0.8333, 0.0, 0.1276], ["C", 0.6667, 0.1667, 0.1276], ["C", 0.8333, 0.5, 0.1276], ["C", 0.0, 0.8333, 0.1276], ["C", 0.0, 0.3333, 0.1276], ["Si", 0.1667, 0.6667, 0.1701], ["Si", 0.3333, 0.0, 0.1701], ["Si", 0.1667, 0.1667, 0.1701], ["Si", 0.3333, 0.5, 0.1701], ["Si", 0.5, 0.8333, 0.1701], ["Si", 0.5, 0.3333, 0.1701], ["Si", 0.6667, 0.6667, 0.1701], ["Si", 0.8333, 0.0, 0.1701], ["Si", 0.6667, 0.1667, 0.1701], ["Si", 0.8333, 0.5, 0.1701], ["Si", 0.0, 0.8333, 0.1701], ["Si", 0.0, 0.3333, 0.1701], ["C", 1.0, 0.5, 0.1842], ["C", 0.1667, 0.8333, 0.1842], ["C", 0.0, 0.0, 0.1842], ["C", 0.1667, 0.3333, 0.1842], ["C", 0.3333, 0.6667, 0.1842], ["C", 0.3333, 0.1667, 0.1842], ["C", 0.5, 0.5, 0.1842], ["C", 0.6667, 0.8333, 0.1842], ["C", 0.5, 1.0, 0.1842], ["C", 0.6667, 0.3333, 0.1842], ["C", 0.8333, 0.6667, 0.1842], ["C", 0.8333, 0.1667, 0.1842], ["Si", 1.0, 0.5, 0.2268], ["Si", 0.1667, 0.8333, 0.2268], ["Si", 0.0, 0.0, 0.2268], ["Si", 0.1667, 0.3333, 0.2268], ["Si", 0.3333, 0.6667, 0.2268], ["Si", 0.3333, 0.1667, 0.2268], ["Si", 0.5, 0.5, 0.2268], ["Si", 0.6667, 0.8333, 0.2268], ["Si", 0.5, 1.0, 0.2268], ["Si", 0.6667, 0.3333, 0.2268], ["Si", 0.8333, 0.6667, 0.2268], ["Si", 0.8333, 0.1667, 0.2268], ["C", 0.1667, 0.6667, 0.241], ["C", 0.3333, 0.0, 0.241], ["C", 0.1667, 0.1667, 0.241], ["C", 0.3333, 0.5, 0.241], ["C", 0.5, 0.8333, 0.241], ["C", 0.5, 0.3333, 0.241], ["C", 0.6667, 0.6667, 0.241], ["C", 0.8333, 0.0, 0.241], ["C", 0.6667, 0.1667, 0.241], ["C", 0.8333, 0.5, 0.241], ["C", 0.0, 0.8333, 0.241], ["C", 0.0, 0.3333, 0.241], ["H", 0.1667, 0.6667, 0.2651], ["H", 0.3333, 0.0, 0.2651], ["H", 0.1667, 0.1667, 0.2651], ["H", 0.3333, 0.5, 0.2651], ["H", 0.5, 0.8333, 0.2651], ["H", 0.5, 0.3333, 0.2651], ["H", 0.6667, 0.6667, 0.2651], ["H", 0.8333, 0.0, 0.2651], ["H", 0.6667, 0.1667, 0.2651], ["H", 0.8333, 0.5, 0.2651], ["H", 0.0, 0.8333, 0.2651], ["H", 0.0, 0.3333, 0.2651], ["O", 0.846, 0.5137, 0.7002], ["In", 0.9086, 0.889, 0.7456], ["N", 0.0876, 0.463, 0.8954], ["N", 0.6435, 0.3085, 0.9593], ["O", 0.7671, 0.2496, 0.8458], ["O", 0.6709, 0.8468, 0.6543], ["In", 0.5998, 0.2764, 0.8689], ["O", 0.754, 0.7419, 0.841], ["O", 0.1812, 0.2227, 0.8802], ["O", 0.8235, 0.1488, 0.965], ["In", 0.2472, 0.241, 0.9248], ["O", 0.8486, 0.6704, 0.654], ["N", 0.6892, 0.8018, 0.7201], ["Ta", 0.2644, 0.139, 0.7538], ["O", 0.9929, 0.1825, 0.8255], ["O", 0.0285, 0.749, 0.9002], ["O", 0.5575, 0.9431, 0.7561], ["O", 0.4636, 0.3086, 0.9148], ["O", 0.4748, 0.0092, 0.6541], ["Ta", 0.5818, 0.1115, 0.7398], ["Ta", 0.0076, 0.6974, 0.6818], ["O", 0.9567, 0.0495, 0.78], ["Ta", 0.9046, 0.9495, 0.8209], ["Ta", 0.7809, 0.1747, 0.8089], ["In", 0.5023, 0.8052, 0.7925], ["O", 0.8388, 0.1597, 0.6566], ["O", 0.941, 0.3215, 0.7862], ["In", 0.3299, 0.3086, 0.8415], ["O", 0.6487, 0.9039, 0.9115], ["N", 0.1515, 0.8301, 0.9632], ["O", 0.0704, 0.3787, 0.7026], ["O", 0.5568, 0.117, 0.904], ["O", 0.9927, 0.0118, 0.6555], ["Ta", 0.1648, 0.5031, 0.9371], ["O", 0.6606, 0.0505, 0.7034], ["O", 0.1476, 0.9461, 0.7603], ["O", 0.9833, 0.8006, 0.7117], ["O", 0.5146, 0.5239, 0.9622], ["In", 0.1027, 0.5725, 0.7969], ["O", 0.3278, 0.1669, 0.9649], ["O", 0.1663, 0.2516, 0.7448], ["O", 0.5388, 0.2246, 0.7003], ["O", 0.2821, 0.4756, 0.8471], ["O", 0.7058, 0.9672, 0.8108], ["In", 0.2206, 0.9619, 0.8685], ["In", 0.5168, 0.7017, 0.9378], ["O", 0.0038, 0.5178, 0.6547], ["In", 0.0053, 0.2503, 0.8707], ["O", 0.9886, 0.9976, 0.9631], ["In", 0.2341, 0.7811, 0.7445], ["Ta", 0.525, 0.6255, 0.7339], ["O", 0.2974, 0.7748, 0.7901], ["O", 0.3931, 0.1561, 0.8523], ["O", 0.1524, 0.6678, 0.7019], ["O", 0.6909, 0.3393, 0.6536], ["Ta", 0.8254, 0.0056, 0.9343], ["O", 0.6223, 0.5117, 0.7292], ["In", 0.1191, 0.1875, 0.6857], ["In", 0.6638, 0.5022, 0.9307], ["N", 0.0062, 0.491, 0.9595], ["Ta", 0.4687, 0.1414, 0.9368], ["O", 0.2736, 0.8009, 0.8681], ["In", 0.6294, 0.4556, 0.6835], ["In", 0.8116, 0.4861, 0.7471], ["O", 0.8401, 0.7875, 0.7902], ["Ta", 0.7555, 0.9573, 0.69], ["Ta", 0.382, 0.0695, 0.6832], ["O", 0.3441, 0.6255, 0.9091], ["O", 0.2321, 0.0254, 0.9159], ["O", 0.4982, 0.7499, 0.8574], ["N", 0.5371, 0.63, 0.7791], ["O", 0.0624, 0.9514, 0.838], ["O", 0.6455, 0.175, 0.7847], ["O", 0.1648, 0.8479, 0.6555], ["O", 0.4832, 0.0063, 0.9639], ["O", 0.7716, 0.282, 0.7329], ["Ta", 0.1048, 0.2756, 0.783], ["O", 0.8893, 0.1787, 0.9116], ["O", 0.382, 0.4823, 0.7044], ["Ta", 0.6757, 0.8046, 0.8746], ["O", 0.3269, 0.166, 0.6532], ["O", 0.5551, 0.4548, 0.8365], ["N", 0.7636, 0.4285, 0.8985], ["O", 0.1901, 0.3565, 0.6552], ["O", 0.5186, 0.5044, 0.6539], ["Ta", 0.6632, 0.5976, 0.8061], ["N", 0.1744, 0.3443, 0.9566], ["O", 0.3262, 0.6546, 0.6558], ["O", 0.357, 0.6668, 0.7289], ["O", 0.2208, 0.4705, 0.7874], ["O", 0.9073, 0.9184, 0.912], ["O", 0.0808, 0.5609, 0.8422], ["O", 0.635, 0.6536, 0.9037], ["O", 0.0237, 0.6257, 0.7609], ["O", 0.4545, 0.1857, 0.7562], ["O", 0.3742, 0.9604, 0.7185], ["In", 0.8237, 0.3194, 0.9328], ["O", 0.8311, 0.9886, 0.8611], ["Ta", 0.2473, 0.5439, 0.6922], ["Ta", 0.273, 0.6226, 0.868], ["Ta", 0.0432, 0.8562, 0.9347], ["O", 0.2487, 0.1199, 0.7089], ["O", 0.3276, 0.6617, 0.9639], ["O", 0.8438, 0.6828, 0.9595], ["O", 0.9348, 0.0563, 0.7117], ["In", 0.9562, 0.5564, 0.8774], ["In", 0.8566, 0.3259, 0.6854], ["O", 0.2518, 0.2247, 0.7964], ["O", 0.7362, 0.4923, 0.7891], ["O", 0.6841, 0.8527, 0.9653]]}, "structure_after_r2scan": {"lattice_angstrom": [[9.228, 5.328, 0.0], [-9.228, 5.328, 0.0], [0.0, 0.0, 44.402]], "sites_fractional": [["Si", 0.0, 0.5013, 0.6173], ["Si", 0.1672, 0.836, 0.6175], ["Si", 0.9996, 0.002, 0.6185], ["Si", 0.1724, 0.3375, 0.6181], ["Si", 0.3332, 0.6637, 0.6183], ["Si", 0.3335, 0.1679, 0.6159], ["Si", 0.5058, 0.5003, 0.6177], ["Si", 0.6675, 0.8331, 0.6168], ["Si", 0.4969, 0.9996, 0.6168], ["Si", 0.6708, 0.3326, 0.6166], ["Si", 0.8362, 0.6679, 0.6162], ["Si", 0.8338, 0.1629, 0.6186], ["C", 0.1683, 0.6684, 0.604], ["C", 0.332, 0.0002, 0.6025], ["C", 0.1668, 0.1686, 0.6035], ["C", 0.3376, 0.5014, 0.6034], ["C", 0.4988, 0.8324, 0.6042], ["C", 0.5026, 0.3326, 0.6031], ["C", 0.6693, 0.6681, 0.603], ["C", 0.8336, 0.9995, 0.6031], ["C", 0.6678, 0.1641, 0.6036], ["C", 0.8347, 0.5005, 0.6023], ["C", 0.002, 0.8363, 0.6033], ["C", 0.0011, 0.3333, 0.6046], ["Si", 0.1669, 0.6671, 0.561], ["Si", 0.3326, 0.9997, 0.5603], ["Si", 0.1663, 0.167, 0.5608], ["Si", 0.3341, 0.5002, 0.5609], ["Si", 0.4994, 0.8328, 0.561], ["Si", 0.5005, 0.3332, 0.5606], ["Si", 0.6672, 0.6669, 0.5606], ["Si", 0.8335, 0.0, 0.5607], ["Si", 0.667, 0.1659, 0.5608], ["Si", 0.8335, 0.5, 0.5603], ["Si", 0.0005, 0.8342, 0.5607], ["Si", 0.9999, 0.333, 0.5612], ["C", 0.1667, 0.5, 0.5464], ["C", 0.3333, 0.8333, 0.5464], ["C", 0.1667, 1.0, 0.5464], ["C", 0.3333, 0.3333, 0.5464], ["C", 0.5, 0.6667, 0.5464], ["C", 0.5, 0.1667, 0.5464], ["C", 0.6667, 0.5, 0.5464], ["C", 0.8333, 0.8333, 0.5464], ["C", 0.6667, 1.0, 0.5464], ["C", 0.8333, 0.3333, 0.5464], ["C", 0.0, 0.6667, 0.5464], ["C", 0.0, 0.1667, 0.5464], ["Si", 0.1667, 0.5, 0.5038], ["Si", 0.3333, 0.8333, 0.5038], ["Si", 0.1667, 1.0, 0.5038], ["Si", 0.3333, 0.3333, 0.5038], ["Si", 0.5, 0.6667, 0.5038], ["Si", 0.5, 0.1667, 0.5038], ["Si", 0.6667, 0.5, 0.5038], ["Si", 0.8333, 0.8333, 0.5038], ["Si", 0.6667, 1.0, 0.5038], ["Si", 0.8333, 0.3333, 0.5038], ["Si", 0.0, 0.6667, 0.5038], ["Si", 0.0, 0.1667, 0.5038], ["C", 0.1667, 0.6667, 0.4896], ["C", 0.3333, 0.0, 0.4896], ["C", 0.1667, 0.1667, 0.4896], ["C", 0.3333, 0.5, 0.4896], ["C", 0.5, 0.8333, 0.4896], ["C", 0.5, 0.3333, 0.4896], ["C", 0.6667, 0.6667, 0.4896], ["C", 0.8333, 0.0, 0.4896], ["C", 0.6667, 0.1667, 0.4896], ["C", 0.8333, 0.5, 0.4896], ["C", 0.0, 0.8333, 0.4896], ["C", 0.0, 0.3333, 0.4896], ["Si", 0.1667, 0.6667, 0.4471], ["Si", 0.3333, 0.0, 0.4471], ["Si", 0.1667, 0.1667, 0.4471], ["Si", 0.3333, 0.5, 0.4471], ["Si", 0.5, 0.8333, 0.4471], ["Si", 0.5, 0.3333, 0.4471], ["Si", 0.6667, 0.6667, 0.4471], ["Si", 0.8333, 0.0, 0.4471], ["Si", 0.6667, 0.1667, 0.4471], ["Si", 0.8333, 0.5, 0.4471], ["Si", 0.0, 0.8333, 0.4471], ["Si", 0.0, 0.3333, 0.4471], ["C", 1.0, 0.5, 0.433], ["C", 0.1667, 0.8333, 0.433], ["C", 0.0, 0.0, 0.433], ["C", 0.1667, 0.3333, 0.433], ["C", 0.3333, 0.6667, 0.433], ["C", 0.3333, 0.1667, 0.433], ["C", 0.5, 0.5, 0.433], ["C", 0.6667, 0.8333, 0.433], ["C", 0.5, 1.0, 0.433], ["C", 0.6667, 0.3333, 0.433], ["C", 0.8333, 0.6667, 0.433], ["C", 0.8333, 0.1667, 0.433], ["Si", 1.0, 0.5, 0.3904], ["Si", 0.1667, 0.8333, 0.3904], ["Si", 0.0, 0.0, 0.3904], ["Si", 0.1667, 0.3333, 0.3904], ["Si", 0.3333, 0.6667, 0.3904], ["Si", 0.3333, 0.1667, 0.3904], ["Si", 0.5, 0.5, 0.3904], ["Si", 0.6667, 0.8333, 0.3904], ["Si", 0.5, 1.0, 0.3904], ["Si", 0.6667, 0.3333, 0.3904], ["Si", 0.8333, 0.6667, 0.3904], ["Si", 0.8333, 0.1667, 0.3904], ["C", 0.1667, 0.6667, 0.3762], ["C", 0.3333, 0.0, 0.3762], ["C", 0.1667, 0.1667, 0.3762], ["C", 0.3333, 0.5, 0.3762], ["C", 0.5, 0.8333, 0.3762], ["C", 0.5, 0.3333, 0.3762], ["C", 0.6667, 0.6667, 0.3762], ["C", 0.8333, 0.0, 0.3762], ["C", 0.6667, 0.1667, 0.3762], ["C", 0.8333, 0.5, 0.3762], ["C", 0.0, 0.8333, 0.3762], ["C", 0.0, 0.3333, 0.3762], ["H", 0.1667, 0.6667, 0.3521], ["H", 0.3333, 0.0, 0.3521], ["H", 0.1667, 0.1667, 0.3521], ["H", 0.3333, 0.5, 0.3521], ["H", 0.5, 0.8333, 0.3521], ["H", 0.5, 0.3333, 0.3521], ["H", 0.6667, 0.6667, 0.3521], ["H", 0.8333, 0.0, 0.3521], ["H", 0.6667, 0.1667, 0.3521], ["H", 0.8333, 0.5, 0.3521], ["H", 0.0, 0.8333, 0.3521], ["H", 0.0, 0.3333, 0.3521], ["Si", 0.9977, 0.4975, 0.9983], ["Si", 0.1651, 0.8322, 0.0003], ["Si", 0.9983, 0.9986, 0.0007], ["Si", 0.1659, 0.3312, 0.9973], ["Si", 0.3293, 0.6645, 0.0009], ["Si", 0.33, 0.1655, 0.0013], ["Si", 0.5015, 0.5025, 0.9993], ["Si", 0.6689, 0.8355, 0.0022], ["Si", 0.4956, 0.9989, 0.0007], ["Si", 0.6604, 0.327, 0.9981], ["Si", 0.8354, 0.6691, 0.9974], ["Si", 0.8307, 0.1631, 0.0015], ["C", 0.1636, 0.6638, 0.0141], ["C", 0.3314, 0.9996, 0.015], ["C", 0.1641, 0.1667, 0.0136], ["C", 0.3321, 0.4979, 0.0132], ["C", 0.4981, 0.8321, 0.0138], ["C", 0.4988, 0.3341, 0.0135], ["C", 0.6684, 0.6672, 0.0136], ["C", 0.8339, 0.9999, 0.0155], ["C", 0.6644, 0.1648, 0.0142], ["C", 0.8299, 0.4981, 0.0115], ["C", 0.9977, 0.8322, 0.0143], ["C", 0.9997, 0.3318, 0.0131], ["Si", 0.1656, 0.6657, 0.0566], ["Si", 0.3328, 0.9998, 0.057], ["Si", 0.1659, 0.167, 0.0565], ["Si", 0.3326, 0.4988, 0.0562], ["Si", 0.4993, 0.833, 0.0568], ["Si", 0.5003, 0.3339, 0.0563], ["Si", 0.6675, 0.6665, 0.0565], ["Si", 0.8338, 0.9999, 0.0574], ["Si", 0.6661, 0.1667, 0.0567], ["Si", 0.8326, 0.4997, 0.0555], ["Si", 0.999, 0.8327, 0.0566], ["Si", 0.0006, 0.3334, 0.0561], ["C", 0.1667, 0.5, 0.0708], ["C", 0.3333, 0.8333, 0.0708], ["C", 0.1667, 1.0, 0.0708], ["C", 0.3333, 0.3333, 0.0708], ["C", 0.5, 0.6667, 0.0708], ["C", 0.5, 0.1667, 0.0708], ["C", 0.6667, 0.5, 0.0708], ["C", 0.8333, 0.8333, 0.0708], ["C", 0.6667, 1.0, 0.0708], ["C", 0.8333, 0.3333, 0.0708], ["C", 0.0, 0.6667, 0.0708], ["C", 0.0, 0.1667, 0.0708], ["Si", 0.1667, 0.5, 0.1134], ["Si", 0.3333, 0.8333, 0.1134], ["Si", 0.1667, 1.0, 0.1134], ["Si", 0.3333, 0.3333, 0.1134], ["Si", 0.5, 0.6667, 0.1134], ["Si", 0.5, 0.1667, 0.1134], ["Si", 0.6667, 0.5, 0.1134], ["Si", 0.8333, 0.8333, 0.1134], ["Si", 0.6667, 1.0, 0.1134], ["Si", 0.8333, 0.3333, 0.1134], ["Si", 0.0, 0.6667, 0.1134], ["Si", 0.0, 0.1667, 0.1134], ["C", 0.1667, 0.6667, 0.1276], ["C", 0.3333, 0.0, 0.1276], ["C", 0.1667, 0.1667, 0.1276], ["C", 0.3333, 0.5, 0.1276], ["C", 0.5, 0.8333, 0.1276], ["C", 0.5, 0.3333, 0.1276], ["C", 0.6667, 0.6667, 0.1276], ["C", 0.8333, 0.0, 0.1276], ["C", 0.6667, 0.1667, 0.1276], ["C", 0.8333, 0.5, 0.1276], ["C", 0.0, 0.8333, 0.1276], ["C", 0.0, 0.3333, 0.1276], ["Si", 0.1667, 0.6667, 0.1701], ["Si", 0.3333, 0.0, 0.1701], ["Si", 0.1667, 0.1667, 0.1701], ["Si", 0.3333, 0.5, 0.1701], ["Si", 0.5, 0.8333, 0.1701], ["Si", 0.5, 0.3333, 0.1701], ["Si", 0.6667, 0.6667, 0.1701], ["Si", 0.8333, 0.0, 0.1701], ["Si", 0.6667, 0.1667, 0.1701], ["Si", 0.8333, 0.5, 0.1701], ["Si", 0.0, 0.8333, 0.1701], ["Si", 0.0, 0.3333, 0.1701], ["C", 1.0, 0.5, 0.1842], ["C", 0.1667, 0.8333, 0.1842], ["C", 0.0, 0.0, 0.1842], ["C", 0.1667, 0.3333, 0.1842], ["C", 0.3333, 0.6667, 0.1842], ["C", 0.3333, 0.1667, 0.1842], ["C", 0.5, 0.5, 0.1842], ["C", 0.6667, 0.8333, 0.1842], ["C", 0.5, 1.0, 0.1842], ["C", 0.6667, 0.3333, 0.1842], ["C", 0.8333, 0.6667, 0.1842], ["C", 0.8333, 0.1667, 0.1842], ["Si", 1.0, 0.5, 0.2268], ["Si", 0.1667, 0.8333, 0.2268], ["Si", 0.0, 0.0, 0.2268], ["Si", 0.1667, 0.3333, 0.2268], ["Si", 0.3333, 0.6667, 0.2268], ["Si", 0.3333, 0.1667, 0.2268], ["Si", 0.5, 0.5, 0.2268], ["Si", 0.6667, 0.8333, 0.2268], ["Si", 0.5, 1.0, 0.2268], ["Si", 0.6667, 0.3333, 0.2268], ["Si", 0.8333, 0.6667, 0.2268], ["Si", 0.8333, 0.1667, 0.2268], ["C", 0.1667, 0.6667, 0.241], ["C", 0.3333, 0.0, 0.241], ["C", 0.1667, 0.1667, 0.241], ["C", 0.3333, 0.5, 0.241], ["C", 0.5, 0.8333, 0.241], ["C", 0.5, 0.3333, 0.241], ["C", 0.6667, 0.6667, 0.241], ["C", 0.8333, 0.0, 0.241], ["C", 0.6667, 0.1667, 0.241], ["C", 0.8333, 0.5, 0.241], ["C", 0.0, 0.8333, 0.241], ["C", 0.0, 0.3333, 0.241], ["H", 0.1667, 0.6667, 0.2651], ["H", 0.3333, 0.0, 0.2651], ["H", 0.1667, 0.1667, 0.2651], ["H", 0.3333, 0.5, 0.2651], ["H", 0.5, 0.8333, 0.2651], ["H", 0.5, 0.3333, 0.2651], ["H", 0.6667, 0.6667, 0.2651], ["H", 0.8333, 0.0, 0.2651], ["H", 0.6667, 0.1667, 0.2651], ["H", 0.8333, 0.5, 0.2651], ["H", 0.0, 0.8333, 0.2651], ["H", 0.0, 0.3333, 0.2651], ["O", 0.8353, 0.5012, 0.6996], ["In", 0.8992, 0.8709, 0.7453], ["N", 0.0851, 0.4547, 0.8953], ["N", 0.6411, 0.3054, 0.9588], ["O", 0.7553, 0.2372, 0.8448], ["O", 0.6679, 0.8375, 0.6537], ["In", 0.5942, 0.2727, 0.8682], ["O", 0.7458, 0.7283, 0.8412], ["O", 0.1752, 0.2179, 0.88], ["O", 0.8234, 0.1466, 0.9647], ["In", 0.2436, 0.2354, 0.9244], ["O", 0.8539, 0.6706, 0.653], ["N", 0.679, 0.7797, 0.7198], ["Ta", 0.2545, 0.1199, 0.7533], ["O", 0.9845, 0.1684, 0.8253], ["O", 0.0249, 0.7465, 0.8999], ["O", 0.5405, 0.9228, 0.7557], ["O", 0.4601, 0.3033, 0.9139], ["O", 0.4707, 0.9983, 0.6535], ["Ta", 0.5704, 0.0932, 0.7389], ["Ta", 0.9987, 0.6835, 0.6814], ["O", 0.9496, 0.0321, 0.7799], ["Ta", 0.8977, 0.9357, 0.8209], ["Ta", 0.7719, 0.16, 0.8085], ["In", 0.4935, 0.788, 0.7924], ["O", 0.833, 0.1514, 0.6561], ["O", 0.9316, 0.3022, 0.785], ["In", 0.3242, 0.2955, 0.8411], ["O", 0.6448, 0.8954, 0.9109], ["N", 0.1518, 0.8283, 0.9628], ["O", 0.0611, 0.3619, 0.7016], ["O", 0.5451, 0.1083, 0.9033], ["O", 0.9933, 0.0081, 0.6551], ["Ta", 0.1632, 0.4976, 0.9372], ["O", 0.6462, 0.0264, 0.7033], ["O", 0.1396, 0.9275, 0.7599], ["O", 0.9763, 0.7853, 0.7118], ["O", 0.5139, 0.5204, 0.962], ["In", 0.093, 0.5547, 0.7968], ["O", 0.3261, 0.1651, 0.9645], ["O", 0.1567, 0.2332, 0.7442], ["O", 0.5256, 0.2007, 0.6994], ["O", 0.2804, 0.4669, 0.8452], ["O", 0.6986, 0.9527, 0.8099], ["In", 0.2145, 0.9493, 0.8686], ["In", 0.514, 0.6955, 0.9376], ["O", 0.9994, 0.5092, 0.6544], ["In", 0.9966, 0.2409, 0.8703], ["O", 0.9879, 0.9954, 0.9631], ["In", 0.2267, 0.7614, 0.744], ["Ta", 0.5126, 0.6048, 0.7337], ["O", 0.2873, 0.755, 0.7898], ["O", 0.3852, 0.142, 0.852], ["O", 0.1453, 0.6511, 0.7013], ["O", 0.6852, 0.3316, 0.6532], ["Ta", 0.8211, 0.0007, 0.9341], ["O", 0.6063, 0.4879, 0.7293], ["In", 0.1098, 0.1784, 0.6863], ["In", 0.6596, 0.4941, 0.9305], ["N", 0.0057, 0.489, 0.9593], ["Ta", 0.4623, 0.1336, 0.9367], ["O", 0.2594, 0.7812, 0.8671], ["In", 0.6048, 0.4256, 0.6839], ["In", 0.8016, 0.4678, 0.7464], ["O", 0.8323, 0.7718, 0.7905], ["Ta", 0.7456, 0.9383, 0.6902], ["Ta", 0.3663, 0.0459, 0.6817], ["O", 0.342, 0.6115, 0.9084], ["O", 0.2286, 0.0204, 0.9157], ["O", 0.4906, 0.7404, 0.8564], ["N", 0.5314, 0.6129, 0.7794], ["O", 0.0552, 0.9367, 0.8378], ["O", 0.6392, 0.1587, 0.7833], ["O", 0.1642, 0.8414, 0.6558], ["O", 0.4843, 0.004, 0.9637], ["O", 0.7596, 0.2637, 0.7313], ["Ta", 0.0977, 0.2602, 0.7823], ["O", 0.8761, 0.1697, 0.9104], ["O", 0.3722, 0.4632, 0.7037], ["Ta", 0.6673, 0.7936, 0.874], ["O", 0.3276, 0.1606, 0.6532], ["O", 0.5528, 0.4382, 0.8374], ["N", 0.761, 0.4217, 0.8982], ["O", 0.1882, 0.3507, 0.6552], ["O", 0.5219, 0.5033, 0.6537], ["Ta", 0.6581, 0.5833, 0.8062], ["N", 0.1727, 0.3405, 0.9566], ["O", 0.3238, 0.6474, 0.6555], ["O", 0.3494, 0.6478, 0.728], ["O", 0.2124, 0.4558, 0.7853], ["O", 0.9096, 0.9206, 0.912], ["O", 0.0697, 0.5367, 0.842], ["O", 0.6329, 0.6466, 0.9034], ["O", 0.0152, 0.6041, 0.76], ["O", 0.4452, 0.1682, 0.7553], ["O", 0.3624, 0.9418, 0.7177], ["In", 0.8211, 0.3155, 0.9333], ["O", 0.8243, 0.9755, 0.8607], ["Ta", 0.2389, 0.5279, 0.6905], ["Ta", 0.2667, 0.6071, 0.8676], ["Ta", 0.0387, 0.8505, 0.9351], ["O", 0.2378, 0.1033, 0.7085], ["O", 0.3248, 0.6584, 0.9633], ["O", 0.8436, 0.6822, 0.9594], ["O", 0.924, 0.0376, 0.7116], ["In", 0.9561, 0.5525, 0.8778], ["In", 0.8489, 0.3154, 0.6843], ["O", 0.245, 0.211, 0.796], ["O", 0.7304, 0.4786, 0.7888], ["O", 0.6809, 0.8492, 0.9649]]}, "definitions": "The barrier for holes is the channel's valence edge less the insulator's, and that for electrons is the insulator's conduction edge less the channel's. By our own rule, the glass's valence edge passes over one filled level for every 20 anions, which in oxides usually puts it 0.2 to 0.7 eV under the highest, and with nitrogen can put it further. Its conduction edge passes over up to as many empty levels that are spread over fewer than ten atoms.", "notes_on_the_results": {"known_limit": "Against 12 measured cases on GaN and SiC, ten of this method's conduction edges were within about 0.8 eV, as often high as low. MgO's was about 3 eV too low, and that of an oxide of Al and Ti 1.5 eV too high. So a change in the barrier for electrons between insulators was no better than predicting none. "}, "run_times": ["r²SCAN and HSE06 on the channel's crystal (8 atoms): 8 s on 16 vCPUs (Intel Xeon).", "melt, quench and vibrations of the glass with PET-MAD, 6 runs (105 atoms): 2,092 to 3,277 s each on 4 vCPUs (AMD EPYC).", "r²SCAN relaxation of the glass in the DFT code, 6 runs (105 atoms): 277 to 630 s each on 16 vCPUs (AMD EPYC, Intel Xeon).", "levels of the glass in the DFT code, once with HSE06 and twice with dielectric-dependent PBE0, 6 runs (105 atoms): 252 to 620 s each on 16 vCPUs (AMD EPYC, Intel Xeon).", "melt and quench of the insulator on the channel with PET-MAD, 10 runs (278 atoms): 960 to 1,869 s each on 16 vCPUs (AMD EPYC, Intel Xeon).", "r²SCAN relaxation of the stack in the DFT code, 10 runs (374 atoms): 170 to 599 s each on 16 vCPUs (AMD EPYC, Intel Xeon)."]}